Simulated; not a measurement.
{"formula": "SrTeSe2", "space_group": "Cmc2_1", "property": "orbital make-up of the electronic states", "method": {"name": "r²SCAN+rVV10, with Löwdin's projections of the states", "program": "our DFT code", "known_error": "In our tests on 61 crystals, our DFT code and VASP agreed within 0.05 eV on a centre and 1 point on a share nine times in ten, but another choice of orbitals often changes a share by 10 to 60% of itself, and typically moves a centre by 0.1 eV, or by 0.3 for an early metal's d and 0.7 for a metal's p."}, "notes": ["Our DFT code projects the states on free atoms' orbitals, made orthogonal by Löwdin's method, and our own script averages over energy, so counts and shares are approximate.", "A shell's centre is the mean energy of the middle 80% of its filled states, over all its element's atoms, and its marks are the means around their 10% and 90% points. Its count includes its share of the bonds, so a formally empty shell has one too.", "Energies are from the valence-band top, and states are counted down to −17 eV. A shell may have gaps between its marks, so its centre is a mean and needn't be a level. Weight in a distant band can pull a mark far out, and the centre too.", "The shares of the highest filled and the lowest empty state are means over any states that are degenerate with them. Those within 0.3 eV can differ, since a flatter band nearby can outweigh that state.", "The rest of the states lies in shells that aren't named, such as most elements' outer s, or in no orbital, as between the atoms. Most metals' empty p shells aren't projected on, so their neighbours' counts and shares take in part of that weight.", "The empty d shell of Sr is projected on for the shares, and not for the counts.", "The d shell of Sr is wide enough to take in part of the neighbours' states, so its weight in the filled states can be too high.", "These states are calculated without spin–orbit coupling, which would split Se 4p and Te 5p.", "The remaining notes are on the crystal's structure and ground state.", "Without spin–orbit coupling, a narrow gap in r²SCAN+rVV10 of a compound of Sb, Te, Hg or Tl can be too wide as well as too narrow."], "values": {"filled_shells": {"Te 5s": {"electrons_per_atom": 1.9, "centre_eV": -11.56, "lower_mark_eV": -14.2, "upper_mark_eV": -7.1}, "Te 5p": {"electrons_per_atom": 3.9, "centre_eV": -3.47, "lower_mark_eV": null, "upper_mark_eV": -0.8}, "Se 4p": {"electrons_per_atom": 4.8, "centre_eV": -2.72, "lower_mark_eV": -4.9, "upper_mark_eV": -1.3}}, "shares_within_0.3_eV_of_the_valence_band_top_percent": {"Se 4p": 49, "Te 5p": 41, "Sr 4d": 6, "Te 5s": 2, "the rest": 3}, "shares_within_0.3_eV_of_the_conduction_band_bottom_percent": {"Se 4p": 41, "Te 5p": 37, "Sr 4d": 7, "Te 5s": 5, "the rest": 10}, "shares_of_the_highest_filled_state_percent": {"Se 4p": 52, "Te 5p": 40, "Sr 4d": 3, "Te 5s": 2, "the rest": 3}, "shares_of_the_lowest_empty_state_percent": {"Se 4p": 40, "Te 5p": 36, "Sr 4d": 6, "Te 5s": 5, "the rest": 14}}, "structure": {"cell": {"a": 8.001, "b": 8.857, "c": 7.06}, "sites": [["Sr", "4a", 0, 0.152, 0], ["Te", "4a", 0, 0.246, 0.48], ["Se", "8b", 0.2403, 0.1056, 0.6514]], "relaxed_in": "r²SCAN+rVV10", "starting_structure": "a calculated one from the Alexandria database"}, "ground_state": {"method": "r²SCAN+rVV10", "program": "our DFT code", "energy_above_hull_meV_per_atom": 63, "magnetic_order": "none"}, "notes_on_the_results": {"notes": ["Part of Te 5p lies far down, among the s bands, which pull its lower mark down to −7.0 eV, so that isn't given as a value."]}, "run_times": {"this_property": ["Our DFT code, r²SCAN+rVV10 single point with density of states, 2 runs (8 atoms, 100 k-points, 800-point k-mesh for the density of states): 32 to 36 s each on 16 vCPUs (AMD EPYC).", "Of these, the runs added for the analysis of the shells (methods run: r²SCAN+rVV10) used 9.6 vCPU-minutes.", "Of these, the runs added for the analysis of the band edges (methods run: r²SCAN+rVV10) used 8.5 vCPU-minutes.", "A calculation may also rest on runs that weren't added for it."]}}